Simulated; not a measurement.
{"formula": "Pt2ZnAl2", "space_group": "P-3m1", "property": "relaxed structure and formation energy", "method": {"name": "r²SCAN", "program": "our DFT code", "known_error": "On alloys and other crystals with few anions or none in our tests, it missed measured formation enthalpies by 0.05 eV per atom and volumes by 1.5% on average. Its competing phases and elements may have used one too. Put on one zero, their energies agreed within 0.13 meV per atom in nine of ten, but about one magnetic run in fifty ended in another state."}, "notes": ["A learned potential took the relaxation's first steps, and DFT finished it. No distortion of lower symmetry was looked for, except any that an order of spins or orbitals brings, so the crystal may be unstable against one.", "The values with spin–orbit coupling rest on a further run, with no atom moved. All the others leave it out. In our tests on six compounds, our DFT code and VASP differed by 0.01 eV per atom on average in the coupling's effect on the formation energy.", "The hull is built from a list of measured and predicted phases of these elements, in the same method. Most of those were relaxed by a learned potential and then loosely by DFT, which in a few left the potential's cell as it was.", "In our tests the cohesive energies of 22 transition metals missed by 0.4 eV per atom on average, and a compound carries its elements' errors in proportion.", "The states at the Fermi level are averaged over about 0.1 eV.", "The formation energy is relative to fcc Pt, hcp Zn and fcc Al.", "Our list of phases has no other structure of this formula, so none was compared."], "values": {"formation_energy_eV_per_atom": -0.903, "energy_above_hull_meV_per_atom": 20, "cohesive_energy_eV_per_atom": 4.91, "band_gap_eV": 0.0, "states_at_fermi_level_per_eV_per_atom": 0.29, "unenhanced_sommerfeld_coefficient_mJ_per_K2_per_mol_of_atoms": 0.69, "density_g_per_cm3": 10.61, "volume_Å3_per_atom": 15.95, "magnetic_order": "none", "formation_energy_with_spin_orbit_eV_per_atom": -0.88, "band_gap_with_spin_orbit_eV": 0.0, "states_at_fermi_level_with_spin_orbit_per_eV_per_atom": 0.3, "dimensions_of_bonding": 3, "is_polar": false, "nearest_neighbours_Å": {"Pt–Al": 2.49, "Pt–Zn": 2.59}, "neighbours": {"Pt": "5 Al (1 at 2.49, 3 at 2.59 and 1 at 2.74 Å) and 3 Zn at 2.59 Å", "Zn": "6 Pt at 2.59 Å and 6 Al at 3.03 Å", "Al": "5 Pt (1 at 2.49, 3 at 2.59 and 1 at 2.74 Å), 3 Al at 2.90 Å and 3 Zn at 3.03 Å"}, "shortest_distances_of_other_pairs_Å": {"Pt–Pt": 3.04}, "lowest_mixture_of_other_formulas": [{"formula": "PtAl", "space_group": "P2_13", "share_of_atoms": 0.4, "formation_energy_eV_per_atom": -1.11, "structure_is_from": "the Materials Project"}, {"formula": "Pt2Al3", "space_group": "P-3m1", "share_of_atoms": 0.333, "formation_energy_eV_per_atom": -1.083, "structure_is_from": "the Materials Project"}, {"formula": "PtZn3", "space_group": "I4/mmm", "share_of_atoms": 0.267, "formation_energy_eV_per_atom": -0.441, "structure_is_from": "the Materials Project"}], "energy_above_that_mixture_meV_per_atom": 20}, "structure": {"cell": {"a": 4.198, "c": 5.225}, "sites": [["Pt", "2d", "1/3", "2/3", 0.1757], ["Zn", "1a", 0, 0, 0], ["Al", "2d", "1/3", "2/3", 0.6517]], "relaxed_in": "r²SCAN", "before_relaxation": {"source": "a calculated one from the Alexandria database", "space_group": "P-3m1", "cell": {"a": 4.242, "c": 5.256}, "sites": [["Pt", "2d", "1/3", "2/3", 0.1769], ["Zn", "1a", 0, 0, 0], ["Al", "2d", "1/3", "2/3", 0.6524]]}}, "notes_on_the_results": {"notes": ["The relaxed crystal is itself among the listed phases, one from Alexandria.", "No lower state came from starting with parallel spins."]}, "run_times": {"relaxation_and_ground_state": ["The learned potential PET-MAD, first guess at the structure, which DFT may not use (5 atoms): 11 s on 4 vCPUs (Intel Xeon).", "Our DFT code, r²SCAN single point, 5 runs (5 atoms): from 5 s (525 k-points, light settings) to 8 s (1,152 k-points) on 4 vCPUs (AMD EPYC), summing to 36 s.", "Our DFT code, r²SCAN relaxation (5 atoms, 525 k-points, 5 steps): 11 s on 4 vCPUs (AMD EPYC).", "Our DFT code, r²SCAN single point with band energies (5 atoms, 800 k-points, bands at 330 k-points): 9 s on 4 vCPUs (AMD EPYC).", "Our DFT code, r²SCAN single point with density of states (5 atoms, 288 k-points, 2,304-point k-mesh for the density of states): 11 s on 4 vCPUs (AMD EPYC).", "Our DFT code, r²SCAN+SOC single point with density of states (5 atoms, 288 k-points, 2,304-point k-mesh for the density of states): 9 s on 16 vCPUs (AMD EPYC).", "Together these used 7.6 vCPU-minutes."]}}